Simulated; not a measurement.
{"formula": "Bi14Mo5O36", "space_group": "C2", "property": "point defect", "of": {"defect": "O vacancy", "site": ["O", "4c", 0.1181, 0.7768, 0.0165]}, "method": {"name": "r²SCAN supercell at one k-point, searched from several starting structures in PBEsol, corrected for its size, and set against HSE06's band edges", "program": "VASP 6.6.1, with our DFT code for the band edges and the permittivity, our DFT code for the search for higher spins, and pydefect 0.10.1 for the correction", "known_error": "Seven anion vacancies' levels were 0.6 eV from measured ones on average; formation energies were 0.5 eV off for Schottky and Frenkel pairs, nearly all in halides, and a like calculation of neutral oxygen vacancies was 0.8 eV off."}, "caution": "Some of these results are doubtful; see the notes after them.", "values": {"host_band_gap_eV": 3.64, "stable_charges": [2, 1, 0], "further_charges_may_be_stable": true, "transition_levels": [{"charges": "+2/+1", "above_valence_band_eV": 2.6, "below_conduction_band_eV": 1.04}, {"charges": "+1/0", "above_valence_band_eV": 3.1, "below_conduction_band_eV": 0.54}], "formation_energy_with_fermi_level_at_valence_band_top_eV": {"+2": -3.62, "+1": -1.01, "0": 2.08}, "formation_energy_with_fermi_level_in_mid_gap_eV": 0.02, "growth_for_these_energies": {"favours_the_defect": "most", "chemical_potentials_from_elements_at_0_K_eV": {"O": -2.19}, "in_equilibrium_with": ["elemental Bi", "solid Bi₂MoO₆ from the Materials Project"]}, "opposite_growth": {"chemical_potentials_from_elements_at_0_K_eV": {"O": -1.1}, "in_equilibrium_with": ["O₂ gas at 1000 K and 1 bar"], "adds_to_formation_energy_eV": 1.08}, "unpaired_electrons": {"+2": 0, "+1": 1, "0": null}, "capture_of_a_carrier": {"charge_before": 1, "captures": "hole", "zero_phonon_line_eV": 2.6, "relaxation_energy_eV": 0.55, "mean_phonon_energy_meV": 76, "huang_rhys_factor": null, "classical_barrier_to_nonradiative_capture_eV": null, "emission_peak_if_radiative_eV": 2.05, "emission_width_at_300_K_eV": 0.51}}, "structure": {"cell": {"a": 34.482, "b": 5.665, "c": 8.664, "beta": 99.48}, "sites": [["Bi", "4c", 0.0263, 0, 0.327], ["Bi", "4c", 0.0518, 0.5, 0.6067], ["Bi", "4c", 0.1049, 0.4772, 0.2676], ["Bi", "4c", 0.1301, 0.9735, 0.557], ["Bi", "4c", 0.1805, 0.0077, 0.2252], ["Bi", "4c", 0.2101, 0.5616, 0.5322], ["Bi", "4c", 0.2414, 0.0032, 0.8111], ["Mo", "2a", 0, 0.4906, 0], ["Mo", "4c", 0.0813, 0.9862, 0.94], ["Mo", "4c", 0.1611, 0.5157, 0.9007], ["O", "2b", 0, 0.2136, 0.5], ["O", "2b", 0, 0.7106, 0.5], ["O", "4c", 0.0137, 0.3199, 0.8451], ["O", "4c", 0.0393, 0.6707, 0.0896], ["O", "4c", 0.0451, 0.8552, 0.7942], ["O", "4c", 0.0683, 0.1389, 0.1049], ["O", "4c", 0.0733, 0.2666, 0.4287], ["O", "4c", 0.0764, 0.7555, 0.4466], ["O", "4c", 0.1052, 0.1895, 0.8351], ["O", "4c", 0.1181, 0.7768, 0.0165], ["O", "4c", 0.1282, 0.6139, 0.7291], ["O", "4c", 0.1497, 0.2128, 0.3777], ["O", "4c", 0.1525, 0.7272, 0.3924], ["O", "4c", 0.1559, 0.3711, 0.0839], ["O", "4c", 0.1918, 0.3157, 0.819], ["O", "4c", 0.195, 0.7467, 0.9577], ["O", "4c", 0.198, 0.9095, 0.6251], ["O", "4c", 0.2317, 0.7313, 0.3422], ["O", "4c", 0.2329, 0.2142, 0.3064]], "relaxed_in": "r²SCAN", "starting_structure": "a calculated one from the Materials Project"}, "ground_state": {"method": "r²SCAN", "program": "our DFT code", "energy_above_hull_meV_per_atom": 1, "magnetic_order": "none"}, "notes_on_the_results": {"notes": ["Charges from +2 to 0 were calculated, in a supercell of 110 atoms whose images lie 10.4 Å apart. There, at one mean-value k-point, away from Γ, VASP relaxed eight defect structures with PBEsol, and then, with r²SCAN, the best at each charge that the defect held. A relaxation stops, often at its first step in the second functional, once it is predicted to gain under 4 meV more in the first or 8 meV in the second, and that gain is counted. One that runs out of steps may have up to 50 meV left. The size correction (after Kumagai and Oba) uses a static permittivity of 28 to 43 by axis. Of three sites it is on the one that is lowest at a charge of +2, by 0.07 and 0.65 eV in PBEsol. Its other charges were started only there, and on another site its levels may differ. Of the 19 sites that O has, only three were calculated.", "Aligned by the mean electrostatic potential, HSE06's valence-band top lies 0.49 eV below r²SCAN's, and its conduction-band bottom 0.30 eV above r²SCAN's, whose gap is 2.84 eV with the supercell's settings. These values leave out spin–orbit coupling, which narrows the ground state's gap by 0.10 eV. Unless it is said below, a deep level stays put while those edges move, so its depth changes by that edge's shift.", "At a charge of +2, one O atom nearby moves 1.7 Å, to lie between two empty sites, and then has 2 Mo at 1.86 to 1.98 Å, while 3 other O atoms move 0.9 to 1.1 Å. At a charge of +1, with one unpaired electron and 72% of the atoms' spin on two Mo, one O atom nearby moves 2.1 Å, into the empty site (so that the vacancy is then on that atom's site), and then has 2 Mo at 1.86 to 1.96 Å, while one other O atom moves 1.6 Å. At a charge of 0, with two unpaired electrons and 75% of the atoms' spin on two Mo, one O atom nearby moves 2.0 Å, to lie between two empty sites, and then has 2 Mo at 1.87 to 1.97 Å, while one other O atom moves 1.1 Å.", "These energies put the crystal 1 meV per atom above its competing phases of other formulas, which is within the functional's error, so it is taken as level with them, which narrows the chemical potentials' range or fixes them.", "Where a closed shell's last filled and first empty orbitals lay close in energy and were at least partly localised, our DFT code relaxed it in r²SCAN both without spin and as a triplet. For the charge of 0, where they lay 0.49 eV apart, the triplet was then relaxed in VASP too, and there it lies 0.06 eV lower than the closed shell, and so takes its place. So the spin at 0 is unsure in r²SCAN. No state with opposed spins and no net moment was sought.", "At a charge of +1 the defect can capture a hole from the valence-band top, which frees 2.60 eV. The atoms then move, by 6.7 amu^½ Å in mass-weighted distance, and give 0.55 eV to phonons, so the emission peaks at 2.05 eV. Of that relaxation, 0.22 eV is the correction for the cell's size, mostly for the ions' polarisation beyond it. The motion and its forces are only those within the cell. By the forces that set off that motion, the phonons' mean energy is 76 meV. That makes the band 0.48 eV wide at half its height in the cold, and 0.51 eV at 300 K. The classical barrier to capture and the Huang–Rhys factor are too sensitive to the small forces that were left on the initial structure to be given. Any error in HSE06's gap passes into these energies. Stiff modes rule the phonons' mean energy, and far softer ones the atoms' motion, so a Huang–Rhys factor made from that energy couldn't be trusted. The hole is taken from its band's edge, though by this method it first traps itself in this crystal, by 0.51 eV, which would lower the zero-phonon line by as much. In our tests in GaN, this method's emission peaks were 0.15 to 0.9 eV too low.", "No run was made at a negative charge, since the search stops where PBEsol shows no level of the defect's own for more electrons, so such a state isn't ruled out.", "O₂ is taken as no richer than at 1000 K and 1 bar, and all else is at 0 K. With the Fermi level less than 1.81 eV above the valence-band top its energy is below zero, so it would form until it had pushed the Fermi level back.", "Each charge's spin was chosen in PBEsol, unless a triplet was run as above, and at a k-point that splits degenerate levels, so a higher one may be the true one. At a charge of +1 the vacancy has moved from the site that is named to a neighbouring one, which may be of another kind. Only the nearest neighbours are listed, so longer bonds may be left out. In such a compound of Bi and Mo, HSE06's gap may be too wide as well as too narrow, and the levels' depths err with it. The edges' error also passes into the formation energies of charged states, and of those with a shallow or localised carrier.", "The remaining notes are on the crystal's structure and ground state.", "Without spin–orbit coupling, a wide gap in r²SCAN of an oxide of Bi is typically within about 10% of the measured edge of absorption."]}, "run_times": {"this_property": ["Our DFT code, r²SCAN single point (55 atoms, 60 k-points): 52 s on 16 vCPUs (AMD EPYC).", "Our DFT code, HSE06 single point with band energies (55 atoms, 15 k-points, bands at 6 k-points): 11 min on 32 vCPUs (AMD EPYC).", "Our DFT code, r²SCAN single point with band energies (55 atoms, 25 k-points, bands at 4 k-points): 28 s on 16 vCPUs (AMD EPYC).", "Our DFT code, r²SCAN DFPT Γ-point phonons, permittivity and Born charges with their ground state (55 atoms, 25 k-points, further k-points of its own for the field's response): 16 min on 16 vCPUs (AMD EPYC).", "pydefect, finite-size charge corrections, 10 runs: 2 to 4 s each on 4 vCPUs (AMD EPYC), summing to 29 s.", "Our DFT code, r²SCAN relaxation of a supercell's atoms, to compare its spins (109 atoms, 1 k-point, 12 steps): 13 min on 4 vCPUs (Intel Xeon).", "Our DFT code, r²SCAN relaxation of a supercell's atoms, to compare its spins (109 atoms, 1 k-point, spin-polarised, 19 steps): 12 min on 16 vCPUs (Intel Xeon).", "Its runs, timed or not, include those on the perfect crystal, and any on an element, but not those behind its hull of competing phases."]}}